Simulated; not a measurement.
{"material": "amorphous SiO₂/largely crystalline HfO₂ with an oxide layer of 75% U and 25% Al", "family": "dipole layers between amorphous silica and largely crystalline hafnia", "design": {"dopant": "U", "codopant": "Al", "share": 25}, "added_cations_1e14_per_cm2": {"Al": 1.81, "U": 5.44}, "method": "Learned potentials made this structure. NEP89 quenched the two films, and PET-MAD relaxed them, and then, with every mass set to 25 u, melted the middle of the stack at 5000 K, held it at 3200 K for 4.5 ps, cooled it to 1400 K in 9 ps and then to 100 K, and relaxed it. r²SCAN at 500 eV (PAW, Γ point, dipole correction) then relaxed it for up to 12 steps, towards 0.12 eV/Å. Atoms tagged 0 stayed where the potentials put them, and those tagged 2 moved as one body. The undoped stacks' and crystalline oxides' values were calculated beforehand in the DFT code, with the same PAW files. A threshold shift is the vacuum step of a blank, which is the same stack with a layer of HfO₂, less this stack's.", "check_against_measurements": "This method missed its check: for six elements, differences between mean shifts were 0.32 V off, where 0.25 was allowed and predicting no change gives 0.44. That supports a large change's direction, and not its size. The other quantities are unchecked. Measured with Al alone, in other stacks: +40 mV for each 10¹⁴/cm² (Suarez-Segovia et al., IEEE Electron Device Letters), and +0.12 V for 0.56 nm of its oxide (Zheng et al., IEEE Transactions on Electron Devices, 2022). No measured shift was compared for U.", "limits": "There is no silicon channel, gate metal or fixed charge, and the layer was put at the interface by hand. The potentials have no explicit long-range electrostatics. PET-MAD's energies favour large dipoles more than r²SCAN's do, so it probably exaggerates differences between layers. The slab's free faces can set its gap. The melt's height is fixed by an assumed volume for each oxide, which the added thickness mostly repeats.", "note": "This is one small glass. Its step scatters from glass to glass by 0.6 to 1.2 V, depending on the layer, so only the mean of many is a prediction. A state's shares are as the DFT code divides it among the atoms, and another division would give other shares.", "zero_of_the_shifts": "The blank only adds HfO₂ to HfO₂, which should shift nothing, yet its vacuum step lies 0.26 ± 0.05 V from that of the stack with no layer, for an unknown cause. So the zero of these shifts is unsure by about that much, and those from the blank were mostly more negative than the measured ones. This layer's mean shift is negative from the blank and positive from the stack with no layer, so the calculation doesn't show which way it moves a threshold.", "threshold_shift_of_all_cells_V": {"mean": -0.113, "standard_error": 0.063, "cells": 118, "mean_from_the_stack_with_no_layer": 0.161}, "r2SCAN": {"vacuum_step_hafnia_less_silica_eV": -2.502, "slab_gap_eV": 1.432, "highest_filled_state_shares": {"Si": 0.01, "O": 0.67, "Hf": 0.0, "U": 0.31, "Al": 0.0}, "lowest_empty_state_shares": {"Si": 0.0, "O": 0.14, "Hf": 0.01, "U": 0.85, "Al": 0.0}, "threshold_shift_V": 0.885, "largest_force_left_eV_per_angstrom": 0.649, "dopants": {"Al": {"effective_coordination_number": 3.57, "oxygen_bond_angstrom": 1.756, "share_of_its_oxygens_on_Si": 0.71, "share_of_its_oxygens_on_Hf": 0.29}, "U": {"effective_coordination_number": 4.44, "oxygen_bond_angstrom": 1.972, "share_of_its_oxygens_on_Si": 0.09, "share_of_its_oxygens_on_Hf": 0.65}}, "Si_O_Si_bridges": 41, "oxygens_on_one_Si": 14, "O_O_bonds": 0}, "structure_from_the_learned_potentials": {"cell_angstrom": [10.5, 10.5, 30.0], "elements": "Si O Si O O O O O O Si O O O O Si Si O Si O Si O O O O Si O Si Si O O Si O O Si Si Si O O O Si O Si O O O Si Si Si Si O O O O O O O O O O O Si Si O O Si O O Si O O O O Hf O O O O O O O O O O O Hf Hf Hf O Hf O O O O O Hf Hf O O Hf O Hf O O O Hf O O O O Hf Hf O O Hf O O O O Hf Hf O O Hf Hf O O Hf O O Hf O O O Hf Hf O O O Hf O Hf O Hf O O U O O O O O O U O O O Al U U O O O O O O O O O O O Al U U", "tags": "11101010110010101110000110000110000010011010110111100110111000100001110011112122211211121222111221212222121122212221211121121112211112211221222211111111111111111111111111111", "positions_angstrom": [[6.131, 9.789, 10.77], [0.009, 0.746, 10.283], [2.919, 0.294, 16.374], [9.895, 1.526, 6.188], [7.809, 6.052, 21.001], [2.95, 8.216, 5.466], [1.576, 10.335, 17.206], [3.954, 6.67, 8.89], [8.919, 1.938, 11.988], [10.116, 0.858, 11.877], [7.539, 0.433, 5.419], [5.524, 9.154, 5.39], [1.349, 7.496, 11.896], [8.316, 4.594, 7.831], [8.012, 6.743, 14.194], [4.426, 3.384, 8.713], [4.037, 1.8, 12.79], [7.245, 4.448, 9.029], [1.65, 2.696, 10.475], [0.412, 2.685, 6.73], [1.203, 8.597, 7.377], [1.874, 0.763, 8.355], [1.94, 2.366, 6.314], [7.219, 5.735, 10.048], [7.009, 5.72, 11.674], [10.326, 4.081, 6.166], [7.068, 9.426, 5.861], [8.041, 10.284, 8.46], [0.317, 2.795, 8.359], [5.364, 8.543, 10.069], [1.431, 3.048, 12.054], [9.375, 7.399, 7.411], [2.1, 6.208, 6.96], [9.219, 7.242, 5.794], [4.06, 9.236, 6.12], [2.875, 1.327, 7.165], [0.951, 1.504, 12.626], [3.12, 4.274, 8.385], [8.546, 5.795, 5.468], [7.754, 2.936, 11.546], [6.683, 9.526, 12.237], [1.636, 7.568, 6.187], [8.061, 8.328, 14.479], [5.764, 4.244, 8.36], [7.702, 3.18, 9.941], [4.926, 1.901, 11.459], [8.265, 1.59, 6.296], [4.084, 8.248, 9.135], [1.431, 7.581, 10.312], [4.51, 2.974, 10.292], [7.524, 10.129, 9.953], [0.289, 7.352, 5.261], [3.415, 0.221, 6.121], [7.805, 6.938, 12.477], [2.652, 8.582, 9.843], [9.588, 9.929, 8.124], [5.438, 5.669, 12.045], [5.075, 0.501, 10.656], [2.601, 3.619, 18.971], [7.849, 1.303, 7.875], [10.303, 8.498, 8.174], [2.657, 5.803, 8.434], [1.579, 6.108, 9.603], [7.112, 9.356, 7.493], [8.732, 4.411, 6.287], [4.313, 8.902, 7.671], [8.168, 8.371, 5.259], [0.965, 1.707, 9.381], [2.979, 1.642, 15.489], [0.023, 8.143, 9.725], [4.19, 2.051, 7.811], [7.878, 3.098, 5.794], [4.351, 10.054, 19.417], [1.684, 5.041, 14.715], [9.563, 6.035, 19.092], [7.901, 8.579, 20.875], [0.814, 4.288, 24.74], [2.694, 8.769, 18.929], [4.316, 4.288, 24.74], [0.815, 9.537, 24.74], [9.567, 1.878, 22.731], [9.683, 0.829, 19.079], [0.648, 4.603, 17.156], [7.815, 9.536, 24.74], [6.346, 4.157, 15.856], [3.872, 5.342, 13.219], [6.174, 7.54, 20.638], [4.317, 9.536, 24.74], [2.562, 7.46, 20.601], [6.066, 9.854, 22.92], [6.064, 1.881, 22.731], [9.567, 9.853, 22.92], [0.872, 6.0, 20.966], [0.884, 8.583, 20.751], [6.263, 1.152, 17.048], [2.565, 8.386, 24.311], [4.312, 7.096, 24.678], [0.202, 3.91, 12.689], [9.566, 3.137, 24.313], [5.983, 6.178, 19.132], [4.316, 5.721, 23.21], [7.818, 4.287, 24.741], [7.818, 7.095, 24.681], [4.317, 1.847, 24.687], [9.586, 7.459, 20.59], [2.565, 4.606, 22.922], [2.61, 0.806, 19.334], [6.84, 5.776, 14.735], [9.566, 4.601, 22.918], [6.066, 3.136, 24.314], [9.566, 8.386, 24.311], [7.83, 0.801, 21.004], [0.816, 7.095, 24.684], [4.317, 0.474, 23.215], [2.56, 7.132, 22.726], [4.146, 5.918, 20.972], [0.816, 1.846, 24.686], [4.591, 4.092, 14.558], [9.584, 2.106, 20.6], [7.967, 10.015, 19.254], [2.568, 1.884, 22.732], [5.969, 1.022, 19.091], [0.857, 10.103, 19.228], [2.566, 3.138, 24.315], [8.887, 3.532, 15.097], [0.772, 0.774, 21.078], [2.541, 2.226, 20.674], [6.067, 4.604, 22.922], [6.067, 7.129, 22.728], [6.015, 2.198, 20.709], [4.795, 4.56, 17.192], [0.661, 7.508, 17.225], [7.654, 10.388, 17.302], [7.817, 0.471, 23.213], [0.815, 5.723, 23.21], [9.461, 6.105, 14.482], [4.304, 8.502, 20.869], [7.816, 1.845, 24.682], [0.817, 0.474, 23.214], [5.806, 2.092, 15.3], [7.818, 5.72, 23.211], [9.569, 7.129, 22.728], [6.066, 8.386, 24.31], [2.567, 9.858, 22.923], [3.277, 9.577, 12.387], [7.782, 4.652, 19.002], [6.385, 2.28, 12.044], [7.815, 4.405, 12.232], [9.645, 9.946, 12.518], [3.379, 7.082, 13.923], [3.062, 9.482, 15.39], [2.521, 6.217, 18.862], [0.009, 4.326, 14.788], [4.428, 0.716, 21.12], [0.973, 8.084, 14.692], [4.253, 3.26, 20.899], [4.251, 2.306, 14.446], [2.131, 8.767, 13.465], [0.766, 4.78, 19.037], [5.934, 3.667, 19.268], [2.698, 3.993, 12.401], [9.609, 8.835, 19.039], [7.606, 5.367, 17.261], [9.556, 3.479, 18.931], [7.844, 3.352, 20.713], [6.11, 8.98, 19.172], [0.794, 3.325, 20.734], [7.159, 2.924, 17.315], [4.112, 7.414, 16.843], [4.314, 0.222, 17.301], [8.177, 9.036, 12.904], [2.37, 7.719, 16.836], [4.315, 4.915, 19.088]]}, "structure_after_r2SCAN": {"cell_angstrom": [10.5, 10.5, 30.0], "elements": "Si O Si O O O O O O Si O O O O Si Si O Si O Si O O O O Si O Si Si O O Si O O Si Si Si O O O Si O Si O O O Si Si Si Si O O O O O O O O O O O Si Si O O Si O O Si O O O O Hf O O O O O O O O O O O Hf Hf Hf O Hf O O O O O Hf Hf O O Hf O Hf O O O Hf O O O O Hf Hf O O Hf O O O O Hf Hf O O Hf Hf O O Hf O O Hf O O O Hf Hf O O O Hf O Hf O Hf O O U O O O O O O U O O O Al U U O O O O O O O O O O O Al U U", "tags": "11101010110010101110000110000110000010011010110111100110111000100001110011112122211211121222111221212222121122212221211121121112211112211221222211111111111111111111111111111", "positions_angstrom": [[6.142, 9.763, 10.74], [-0.001, 0.784, 10.261], [3.349, 0.241, 16.274], [9.895, 1.526, 6.188], [8.412, 5.932, 20.785], [2.95, 8.216, 5.466], [2.003, 10.423, 17.122], [3.954, 6.67, 8.89], [8.97, 2.029, 11.993], [10.11, 0.889, 11.845], [7.539, 0.433, 5.419], [5.524, 9.154, 5.39], [1.515, 7.488, 11.912], [8.316, 4.594, 7.831], [8.098, 6.812, 14.131], [4.426, 3.384, 8.713], [4.108, 1.659, 12.724], [7.24, 4.465, 9.016], [1.725, 2.67, 10.453], [0.412, 2.685, 6.73], [1.203, 8.597, 7.377], [1.874, 0.763, 8.355], [1.94, 2.366, 6.314], [7.187, 5.756, 10.038], [6.99, 5.774, 11.656], [10.326, 4.081, 6.166], [7.068, 9.426, 5.861], [8.041, 10.284, 8.46], [0.317, 2.795, 8.359], [5.399, 8.506, 10.043], [1.543, 2.985, 12.033], [9.375, 7.399, 7.411], [2.1, 6.208, 6.96], [9.219, 7.242, 5.794], [4.06, 9.236, 6.12], [2.875, 1.327, 7.165], [1.003, 1.458, 12.589], [3.12, 4.274, 8.385], [8.546, 5.795, 5.468], [7.765, 2.972, 11.53], [6.65, 9.552, 12.234], [1.636, 7.568, 6.187], [8.111, 8.384, 14.432], [5.764, 4.244, 8.36], [7.717, 3.21, 9.934], [4.974, 1.859, 11.385], [8.265, 1.59, 6.296], [4.099, 8.246, 9.125], [1.469, 7.584, 10.312], [4.533, 2.982, 10.291], [7.556, 10.096, 9.961], [0.289, 7.352, 5.261], [3.415, 0.221, 6.121], [7.836, 6.989, 12.424], [2.672, 8.604, 9.837], [9.588, 9.929, 8.124], [5.421, 5.782, 12.089], [5.119, 0.495, 10.538], [3.144, 3.427, 18.785], [7.849, 1.303, 7.875], [10.303, 8.498, 8.174], [2.657, 5.803, 8.434], [1.59, 6.108, 9.611], [7.112, 9.356, 7.493], [8.732, 4.411, 6.287], [4.313, 8.902, 7.671], [8.168, 8.371, 5.259], [0.979, 1.714, 9.362], [3.36, 1.59, 15.415], [0.056, 8.15, 9.735], [4.19, 2.051, 7.811], [7.878, 3.098, 5.794], [4.917, 9.929, 19.212], [1.749, 4.987, 14.57], [10.148, 5.924, 18.856], [8.477, 8.458, 20.653], [1.393, 4.188, 24.54], [3.264, 8.619, 18.681], [4.894, 4.189, 24.54], [1.394, 9.438, 24.54], [10.146, 1.779, 22.53], [10.211, 0.711, 18.896], [1.2, 4.336, 17.001], [8.394, 9.436, 24.539], [6.725, 4.052, 15.612], [3.909, 5.308, 13.264], [6.737, 7.424, 20.431], [4.896, 9.437, 24.54], [3.143, 7.356, 20.376], [6.645, 9.754, 22.72], [6.643, 1.781, 22.531], [10.146, 9.754, 22.719], [1.46, 5.87, 20.721], [1.46, 8.453, 20.556], [6.748, 1.044, 16.811], [3.144, 8.287, 24.111], [4.891, 6.997, 24.478], [0.314, 3.869, 12.656], [10.145, 3.037, 24.113], [6.58, 6.003, 18.963], [4.895, 5.622, 23.01], [8.397, 4.188, 24.541], [8.397, 6.995, 24.48], [4.896, 1.747, 24.487], [10.166, 7.352, 20.368], [3.144, 4.506, 22.722], [3.186, 0.624, 19.224], [6.989, 5.813, 14.718], [10.145, 4.501, 22.718], [6.645, 3.037, 24.114], [10.145, 8.286, 24.111], [8.374, 0.688, 20.797], [1.395, 6.995, 24.484], [4.896, 0.375, 23.014], [3.139, 7.033, 22.526], [4.764, 5.845, 20.813], [1.395, 1.746, 24.486], [4.836, 4.032, 14.42], [10.119, 1.994, 20.406], [8.531, 9.884, 18.988], [3.146, 1.784, 22.532], [6.527, 0.887, 18.864], [1.396, 9.983, 19.004], [3.145, 3.039, 24.115], [8.857, 3.665, 14.841], [1.322, 0.687, 20.88], [3.081, 2.085, 20.483], [6.646, 4.504, 22.722], [6.646, 7.03, 22.528], [6.614, 2.041, 20.5], [5.255, 4.492, 17.06], [1.521, 7.21, 16.762], [8.175, 10.31, 17.071], [8.396, 0.372, 23.013], [1.394, 5.624, 23.01], [9.589, 6.181, 14.323], [4.865, 8.406, 20.676], [8.395, 1.745, 24.482], [1.396, 0.374, 23.014], [6.147, 2.023, 15.094], [8.397, 5.621, 23.011], [10.148, 7.03, 22.528], [6.645, 8.287, 24.11], [3.146, 9.758, 22.723], [3.768, 9.174, 12.364], [8.341, 4.583, 18.805], [6.414, 2.261, 12.011], [7.754, 4.439, 12.233], [9.594, 9.991, 12.437], [3.389, 6.954, 14.352], [3.466, 9.422, 15.295], [3.188, 6.038, 18.667], [0.048, 4.399, 14.68], [5.027, 0.622, 20.92], [0.946, 8.681, 14.448], [4.811, 3.176, 20.685], [4.548, 2.235, 14.31], [2.339, 8.877, 13.373], [1.338, 4.635, 18.838], [6.512, 3.499, 19.06], [2.827, 3.896, 12.43], [10.18, 8.692, 18.799], [8.237, 5.253, 17.057], [10.081, 3.367, 18.746], [8.397, 3.244, 20.536], [6.673, 8.834, 18.964], [1.339, 3.223, 20.526], [7.591, 2.829, 17.064], [5.047, 7.461, 16.697], [4.793, 0.153, 17.136], [8.167, 9.063, 12.837], [3.282, 7.469, 16.538], [4.877, 4.701, 19.004]]}, "run_times": ["melt and quench of 2 cells with the learned potential PET-MAD, 64 runs (173 atoms): 2,999 to 6,741 s each on 4 vCPUs (AMD EPYC, Intel Xeon).", "r²SCAN relaxation, 126 runs (173 atoms): 633 to 6,068 s each on 16 vCPUs (AMD EPYC, Intel Xeon).", "HSE06 single point, 4 runs (173 atoms): 687 to 966 s each on 16 vCPUs (AMD EPYC, Intel Xeon)."]}